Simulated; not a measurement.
{"material": "amorphous SiO₂/largely crystalline HfO₂ with an oxide layer of 75% P and 25% Ti", "family": "dipole layers between amorphous silica and largely crystalline hafnia", "design": {"dopant": "P", "codopant": "Ti", "share": 25}, "added_cations_1e14_per_cm2": {"P": 5.44, "Ti": 1.81}, "method": "Learned potentials made this structure. NEP89 quenched the two films, and PET-MAD relaxed them, and then, with every mass set to 25 u, melted the middle of the stack at 5000 K, held it at 3200 K for 4.5 ps, cooled it to 1400 K in 9 ps and then to 100 K, and relaxed it. r²SCAN at 500 eV (PAW, Γ point, dipole correction) then relaxed it for up to 12 steps, towards 0.12 eV/Å. Atoms tagged 0 stayed where the potentials put them, and those tagged 2 moved as one body. The undoped stacks' and crystalline oxides' values were calculated beforehand in the DFT code, with the same PAW files. A threshold shift is the vacuum step of a blank, which is the same stack with a layer of HfO₂, less this stack's. Each film's order is measured by the strongest Bragg peak of its outermost 12 cations, which is 1 in a perfect crystal. With only that many atoms, even a glass has a sizeable peak by chance. They are mostly atoms that are held during the melt, so either film can be less ordered nearer the layer. A cell counts only if a chain of bonds to oxygen joins the silica to the hafnia. By our own rule, a bond is within 1.25 times the sum of two covalent radii, or 3.1 Å for Ag, Cd, Hg, Tl, Pb, Bi and Po. This test wasn't applied to the blank's cells, or to those of the check against measurements. In trials with P alone, no chain of bonds joined the silica to the hafnia in 3 of 16 cells. The shift of such a cell is that of two separate faces with the oxide between them, and not of a bonded gate stack.", "check_against_measurements": "This method missed its check: for six elements, differences between mean shifts were 0.32 V off, where 0.25 was allowed and predicting no change gives 0.44. That supports a large change's direction, and not its size. The other quantities are unchecked. No measured shift was compared for P. Measured with Ti alone, in other stacks: about +0.25 V for 1 nm of its oxide (Maeng et al., Applied Physics Letters 96, 082905, 2010).", "limits": "There is no silicon channel, gate metal or fixed charge, and the layer was put at the interface by hand. The potentials have no explicit long-range electrostatics. PET-MAD's energies favour large dipoles more than r²SCAN's do, so it probably exaggerates differences between layers. The slab's free faces can set its gap. The melt's height is fixed by an assumed volume for each oxide, which the added thickness mostly repeats.", "zero_of_the_shifts": "The blank only adds HfO₂ to HfO₂, which should shift nothing, yet its vacuum step lies 0.26 ± 0.05 V from that of the stack with no layer, for an unknown cause. So the zero of these shifts is unsure by about that much, and those from the blank were mostly more negative than the measured ones.", "threshold_shift_of_all_cells_V": {"mean": -0.419, "standard_error": 0.09, "cells": 112, "mean_from_the_stack_with_no_layer": -0.178}, "r2SCAN": {"vacuum_step_hafnia_less_silica_eV": -0.896, "slab_gap_eV": 2.761, "highest_filled_state_shares": {"O": 0.95, "Si": 0.0, "Hf": 0.05, "P": 0.0, "Ti": 0.0}, "lowest_empty_state_shares": {"O": 0.24, "Si": 0.01, "Hf": 0.01, "P": 0.01, "Ti": 0.74}, "threshold_shift_V": -0.744, "largest_force_left_eV_per_angstrom": 0.114, "dopants": {"P": {"effective_coordination_number": 3.94, "oxygen_bond_angstrom": 1.535, "share_of_its_oxygens_on_Si": 0.17, "share_of_its_oxygens_on_Hf": 0.57}, "Ti": {"effective_coordination_number": 4.35, "oxygen_bond_angstrom": 1.872, "share_of_its_oxygens_on_Si": 0.12, "share_of_its_oxygens_on_Hf": 0.38}}, "strongest_Bragg_peak_of_the_outermost": {"Hf": 1.0, "Si": 0.58}, "fewest_bonds_to_cut_to_part_the_films": 6, "Si_O_Si_bridges": 45, "oxygens_on_one_Si": 6, "O_O_bonds": 0}, "HSE06_on_that_structure": {"vacuum_step_hafnia_less_silica_eV": -0.996, "slab_gap_eV": 4.004}, "structure_from_the_learned_potentials": {"cell_angstrom": [10.5, 10.5, 30.0], "elements": "O O Si O Si O Si O O O O Si O Si O O Si O O O O O O Si O O O O Si O O O Si Si Si O O Si O O Si O Si O O Si Si O O Si O Si Si O Si Si O O O O O O O O O O O Si O O Si Si O O Hf Hf O O O Hf Hf O O O O Hf Hf O Hf O Hf Hf O O O O O O O Hf Hf O O O O O O O O O Hf Hf O O O Hf Hf O O Hf O Hf O O O O Hf O Hf Hf O Hf Hf O O O O O Hf O Hf O O O O O O O O P O O O O O Ti O Ti P P P P O O P O O O O O O", "tags": "000011001110110101010000001100001000010110110011101011110100011001001010111221221112122122212111212211112111122112121222212221112221122212121221111111111111111111111111111", "positions_angstrom": [[2.664, 7.051, 7.431], [5.564, 3.476, 7.903], [6.219, 0.589, 6.932], [2.446, 10.055, 8.842], [4.352, 4.843, 12.505], [8.098, 10.463, 10.48], [6.163, 3.412, 6.402], [1.375, 8.033, 5.398], [0.215, 9.885, 10.16], [6.71, 6.773, 10.013], [5.452, 5.406, 19.27], [8.824, 4.387, 7.22], [5.119, 6.178, 12.013], [5.597, 2.482, 11.312], [7.292, 1.156, 8.045], [0.614, 5.344, 10.935], [5.41, 6.345, 5.909], [4.105, 7.108, 9.768], [6.736, 7.254, 5.599], [0.842, 1.545, 14.552], [0.376, 8.959, 7.65], [8.032, 5.595, 7.9], [9.531, 3.603, 8.46], [0.558, 3.048, 8.482], [3.46, 4.846, 8.481], [6.916, 9.828, 6.198], [5.37, 3.543, 12.533], [7.004, 2.403, 10.498], [0.179, 8.973, 6.051], [4.008, 6.889, 5.214], [3.392, 2.081, 8.503], [5.607, 4.732, 5.585], [1.584, 4.08, 11.197], [7.649, 8.38, 6.39], [3.836, 6.4, 8.358], [9.908, 4.815, 6.08], [5.872, 1.86, 5.936], [9.681, 0.424, 10.764], [5.21, 6.528, 7.507], [1.326, 7.671, 9.742], [0.266, 2.111, 13.177], [7.77, 8.082, 8.0], [5.366, 7.215, 10.798], [9.316, 6.885, 9.799], [9.162, 8.438, 5.752], [3.307, 0.58, 7.88], [7.936, 6.813, 8.97], [10.191, 0.936, 12.206], [1.268, 3.112, 12.44], [0.934, 4.253, 5.974], [3.03, 4.69, 11.57], [4.21, 3.451, 8.766], [7.836, 1.352, 9.577], [5.257, 0.94, 11.73], [1.129, 9.142, 9.058], [5.628, 9.971, 12.323], [0.987, 2.714, 5.352], [4.603, 3.193, 10.281], [1.383, 4.032, 7.503], [1.86, 5.415, 5.341], [4.829, 0.07, 7.628], [1.35, 3.135, 9.896], [9.439, 1.717, 9.791], [2.594, 0.757, 6.425], [7.766, 3.491, 6.42], [6.577, 9.31, 15.357], [0.278, 0.039, 5.545], [2.464, 6.873, 5.811], [5.344, 8.76, 11.308], [0.528, 1.597, 7.734], [0.21, 6.852, 10.586], [1.073, 1.298, 6.204], [8.188, 7.128, 12.757], [7.15, 6.363, 17.774], [9.689, 5.194, 20.465], [2.384, 8.698, 24.365], [0.913, 8.701, 22.971], [10.254, 3.376, 21.115], [8.884, 8.709, 22.764], [2.386, 1.696, 24.364], [8.75, 8.807, 20.611], [9.946, 10.342, 21.053], [9.912, 7.1, 21.04], [1.238, 10.45, 24.785], [7.069, 3.306, 17.464], [2.385, 5.194, 24.362], [10.301, 3.448, 23.249], [2.478, 0.883, 17.195], [7.638, 5.2, 24.349], [3.683, 6.947, 24.735], [5.048, 6.949, 23.259], [3.328, 1.882, 20.684], [3.681, 10.448, 24.74], [8.892, 8.96, 18.616], [3.777, 5.065, 14.017], [4.658, 7.01, 21.202], [8.884, 1.699, 22.767], [4.767, 1.58, 19.146], [0.916, 5.197, 22.966], [5.045, 10.448, 23.262], [3.845, 5.243, 20.507], [7.052, 9.959, 20.686], [1.569, 3.713, 16.813], [0.012, 5.067, 18.775], [3.63, 8.702, 22.779], [4.399, 9.205, 18.874], [1.68, 1.078, 20.091], [5.219, 3.164, 21.14], [6.747, 0.128, 17.868], [6.16, 8.7, 22.966], [5.049, 3.448, 23.258], [6.326, 1.5, 20.517], [2.642, 3.665, 20.6], [6.162, 1.697, 22.972], [8.734, 0.038, 16.279], [10.303, 6.949, 23.248], [4.281, 0.258, 17.603], [8.935, 6.952, 24.717], [6.492, 10.447, 24.784], [7.637, 8.7, 24.35], [8.888, 5.201, 22.764], [1.579, 5.52, 17.599], [1.238, 3.449, 24.786], [8.933, 10.452, 24.727], [3.634, 1.696, 22.778], [8.116, 1.856, 19.686], [6.809, 4.872, 16.289], [9.556, 9.13, 13.633], [7.639, 1.698, 24.355], [10.3, 10.452, 23.252], [3.682, 3.444, 24.734], [5.272, 8.793, 20.51], [8.117, 1.698, 17.616], [6.162, 5.2, 22.964], [6.493, 3.452, 24.78], [1.24, 6.946, 24.78], [7.798, 5.127, 19.913], [8.932, 3.45, 24.72], [0.963, 1.933, 16.534], [3.634, 5.195, 22.778], [10.296, 1.603, 20.166], [0.916, 1.7, 22.97], [6.494, 6.951, 24.778], [10.165, 1.661, 18.143], [7.929, 1.368, 14.176], [4.212, 9.133, 16.148], [8.652, 7.973, 15.912], [0.299, 6.852, 16.688], [5.529, 6.298, 15.366], [6.811, 6.081, 19.232], [2.668, 5.996, 19.174], [8.802, 5.491, 15.894], [7.328, 3.729, 14.649], [0.104, 7.627, 12.026], [4.803, 4.197, 16.196], [8.115, 10.012, 14.377], [9.208, 2.602, 15.944], [7.865, 9.243, 17.198], [4.25, 5.44, 15.475], [5.111, 9.879, 15.194], [9.501, 7.654, 13.122], [9.588, 6.766, 15.784], [4.768, 0.178, 21.211], [7.119, 9.864, 12.897], [8.463, 2.749, 14.598], [9.494, 3.141, 13.514], [4.699, 9.772, 13.697], [10.203, 6.838, 14.31], [3.066, 6.059, 16.18], [5.115, 0.823, 15.717], [6.931, 7.461, 19.983]]}, "structure_after_r2SCAN": {"cell_angstrom": [10.5, 10.5, 30.0], "elements": "O O Si O Si O Si O O O O Si O Si O O Si O O O O O O Si O O O O Si O O O Si Si Si O O Si O O Si O Si O O Si Si O O Si O Si Si O Si Si O O O O O O O O O O O Si O O Si Si O O Hf Hf O O O Hf Hf O O O O Hf Hf O Hf O Hf Hf O O O O O O O Hf Hf O O O O O O O O O Hf Hf O O O Hf Hf O O Hf O Hf O O O O Hf O Hf Hf O Hf Hf O O O O O Hf O Hf O O O O O O O O P O O O O O Ti O Ti P P P P O O P O O O O O O", "tags": "000011001110110101010000001100001000010110110011101011110100011001001010111221221112122122212111212211112111122112121222212221112221122212121221111111111111111111111111111", "positions_angstrom": [[2.664, 7.051, 7.431], [5.564, 3.476, 7.903], [6.219, 0.589, 6.932], [2.446, 10.055, 8.842], [4.238, 4.71, 12.496], [8.107, 10.348, 10.454], [6.163, 3.412, 6.402], [1.375, 8.033, 5.398], [0.253, 9.99, 10.176], [6.656, 6.751, 9.999], [5.04, 5.252, 19.462], [8.824, 4.387, 7.22], [5.073, 5.992, 11.971], [5.433, 2.351, 11.335], [7.292, 1.156, 8.045], [0.548, 5.382, 10.999], [5.41, 6.345, 5.909], [4.06, 7.07, 9.784], [6.736, 7.254, 5.599], [0.578, 1.574, 14.672], [0.376, 8.959, 7.65], [8.032, 5.595, 7.9], [9.531, 3.603, 8.46], [0.558, 3.048, 8.482], [3.46, 4.846, 8.481], [6.916, 9.828, 6.198], [5.188, 3.362, 12.595], [6.862, 2.185, 10.585], [0.179, 8.973, 6.051], [4.008, 6.889, 5.214], [3.392, 2.081, 8.503], [5.607, 4.732, 5.585], [1.442, 4.059, 11.246], [7.649, 8.38, 6.39], [3.836, 6.4, 8.358], [9.908, 4.815, 6.08], [5.872, 1.86, 5.936], [9.636, 0.43, 10.794], [5.21, 6.528, 7.507], [1.25, 7.717, 9.82], [0.059, 2.122, 13.264], [7.77, 8.082, 8.0], [5.312, 7.112, 10.828], [9.26, 6.89, 9.818], [9.162, 8.438, 5.752], [3.307, 0.58, 7.88], [7.897, 6.809, 8.972], [10.053, 0.925, 12.276], [1.04, 3.131, 12.499], [0.934, 4.253, 5.974], [2.926, 4.573, 11.559], [4.21, 3.451, 8.766], [7.77, 1.258, 9.613], [4.943, 0.824, 11.667], [1.106, 9.172, 9.078], [5.354, 9.901, 12.346], [0.987, 2.714, 5.352], [4.604, 3.225, 10.28], [1.383, 4.032, 7.503], [1.86, 5.415, 5.341], [4.829, 0.07, 7.628], [1.273, 3.128, 9.927], [9.331, 1.738, 9.857], [2.594, 0.757, 6.425], [7.766, 3.491, 6.42], [6.232, 9.332, 15.344], [0.278, 0.039, 5.545], [2.464, 6.873, 5.811], [5.209, 8.63, 11.388], [0.528, 1.597, 7.734], [0.125, 6.887, 10.648], [1.073, 1.298, 6.204], [7.937, 7.203, 12.682], [6.56, 6.398, 17.844], [9.302, 5.191, 20.509], [1.489, 8.64, 24.467], [0.019, 8.643, 23.074], [9.511, 3.314, 21.198], [7.99, 8.651, 22.866], [1.491, 1.638, 24.466], [8.045, 8.731, 20.71], [9.182, 10.29, 21.183], [9.22, 7.08, 21.177], [0.344, 10.391, 24.888], [6.702, 3.343, 17.486], [1.49, 5.136, 24.464], [9.407, 3.389, 23.351], [2.055, 0.842, 17.344], [6.744, 5.141, 24.451], [2.788, 6.889, 24.837], [4.153, 6.89, 23.361], [2.651, 1.806, 20.723], [2.787, 10.389, 24.842], [8.284, 8.911, 18.723], [3.581, 4.985, 13.962], [3.92, 6.944, 21.274], [7.99, 1.64, 22.869], [4.253, 1.498, 19.252], [0.022, 5.139, 23.068], [4.151, 10.39, 23.364], [3.344, 5.084, 20.593], [6.34, 9.911, 20.78], [1.143, 3.63, 16.98], [-0.298, 5.21, 18.876], [2.736, 8.644, 22.881], [3.883, 9.157, 18.903], [0.991, 0.973, 20.259], [4.457, 3.136, 21.248], [6.227, 0.082, 17.816], [5.266, 8.641, 23.068], [4.154, 3.389, 23.361], [5.692, 1.428, 20.708], [1.979, 3.603, 20.57], [5.268, 1.638, 23.074], [8.328, 0.029, 16.381], [9.409, 6.89, 23.35], [3.885, 0.206, 17.64], [8.041, 6.893, 24.819], [5.598, 10.388, 24.886], [6.743, 8.642, 24.453], [7.994, 5.142, 22.866], [1.242, 5.494, 17.588], [0.343, 3.39, 24.888], [8.039, 10.393, 24.83], [2.74, 1.637, 22.88], [7.44, 1.744, 19.75], [6.493, 4.901, 16.317], [9.277, 9.15, 13.688], [6.745, 1.639, 24.457], [9.405, 10.393, 23.354], [2.788, 3.386, 24.837], [4.594, 8.722, 20.605], [7.62, 1.675, 17.689], [5.268, 5.141, 23.067], [5.598, 3.394, 24.882], [0.346, 6.888, 24.882], [7.452, 5.18, 19.862], [8.038, 3.392, 24.822], [0.516, 1.872, 16.683], [2.74, 5.136, 22.881], [9.623, 1.529, 20.304], [0.022, 1.641, 23.072], [5.6, 6.892, 24.881], [9.627, 1.646, 18.283], [7.643, 1.392, 14.232], [3.88, 9.07, 16.151], [8.316, 8.001, 15.948], [0.008, 6.916, 16.701], [5.183, 6.285, 15.379], [6.315, 6.042, 19.31], [2.405, 5.866, 19.088], [8.5, 5.534, 16.041], [7.103, 3.785, 14.674], [-0.1, 7.655, 12.09], [4.508, 4.147, 16.182], [7.814, 10.034, 14.425], [8.876, 2.583, 16.031], [7.387, 9.214, 17.225], [3.942, 5.369, 15.443], [4.744, 9.854, 15.197], [9.237, 7.691, 13.131], [9.273, 6.81, 15.836], [4.024, 0.102, 21.303], [6.848, 9.933, 12.923], [8.202, 2.762, 14.656], [9.262, 3.127, 13.59], [4.385, 9.698, 13.686], [9.843, 6.83, 14.341], [2.688, 5.922, 16.079], [4.662, 0.798, 15.686], [6.308, 7.399, 20.115]]}, "notes_on_the_results": {"note": "This is one small cell. Its step scatters from cell to cell by 0.6 to 1.2 V, depending on the layer, so only the mean of many is a prediction. A state's shares are as the DFT code divides it among the atoms, and another division would give other shares. In 32 of the 112 cells in the mean, cutting 3 bonds or fewer would part the two films. The other 80 have a mean shift of −0.44 ± 0.11 V."}, "run_times": ["melt and quench of 2 cells with the learned potential PET-MAD, 64 runs (171 atoms): 2,286 to 6,537 s each on 4 vCPUs (AMD EPYC, Intel Xeon).", "r²SCAN relaxation, 127 runs (171 atoms): 95 to 1,172 s each on 16 vCPUs (AMD EPYC, Intel Xeon).", "HSE06 single point, 3 runs (171 atoms): 509 to 821 s each on 16 vCPUs (AMD EPYC, Intel Xeon)."]}